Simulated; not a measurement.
{"formula": "RbTl2BiBr6", "space_group": "R3", "property": "electric field gradients and quadrupole couplings", "method": {"name": "r²SCAN+rVV10", "program": "dft", "known_error": "In our tests on 74 crystals, 83 quadrupole couplings of various elements lay typically 10% from the measured ones, and within 25% four times in five, though small ones can be far off."}, "notes": ["The gradients are for atoms at rest. Vzz is the tensor's principal value of largest size. A coupling is the size of eQVzz/h, for the isotope's tabulated quadrupole moment Q (Stone, IAEA, INDC(NDS)-0833, 2021, and for Bi arXiv:2503.19488). A site's number counts its element's sites in the structure's order. The gradients are calculated with harder PAW data than usual, which can change the gradients at elements other than Bi by about a tenth.", "Spin–orbit coupling is left out, which can move the gradients at and beside Tl and Bi. In our tests it moved some heavy elements' by next to nothing, and Bi's in Bi₂Se₃ by over half.", "The remaining notes are on the crystal's structure and ground state.", "Without spin–orbit coupling, the gap in r²SCAN+rVV10 of a compound of Pb, Bi or Po can be far wider than the real one, as it is in PbTe and Bi₂Te₃.", "With spin–orbit coupling a gap in r²SCAN+rVV10 is usually too narrow, so it needn't be nearer the real one than the gap without."], "caution": "The crystal's structure or ground state is in some doubt; see the notes after the results.", "structure": {"cell": {"a": 8.315, "c": 19.325}, "sites": [["Rb", "3a", 0, 0, 0], ["Tl", "3a", 0, 0, 0.2182], ["Tl", "3a", 0, 0, 0.7398], ["Bi", "3a", 0, 0, 0.5195], ["Br", "9b", -0.0051, 0.7302, 0.613], ["Br", "9b", 0.0653, 0.3501, 0.1086]], "relaxed_in": "r²SCAN+rVV10", "starting_structure": "a calculated one from the Alexandria database"}, "values": {"sites": {"Rb": {"Vzz_1e21_V_per_m2": 3.27, "asymmetry": 0.0, "isotope": "87Rb", "quadrupole_coupling_size_MHz": 10.6, "highest_NQR_line_MHz": 5.28}, "Tl1": {"Vzz_1e21_V_per_m2": 5.59, "asymmetry": 0.0}, "Tl2": {"Vzz_1e21_V_per_m2": 1.94, "asymmetry": 0.0}, "Bi": {"Vzz_1e21_V_per_m2": -0.081, "asymmetry": 0.0, "Vzz_axis": "along c", "isotope": "209Bi", "quadrupole_coupling_size_MHz": 0.822, "highest_NQR_line_MHz": 0.137}, "Br1": {"Vzz_1e21_V_per_m2": 18.3, "asymmetry": 0.42, "isotope": "79Br", "quadrupole_coupling_size_MHz": 137, "highest_NQR_line_MHz": 70.4}, "Br2": {"Vzz_1e21_V_per_m2": 19.6, "asymmetry": 0.22, "isotope": "79Br", "quadrupole_coupling_size_MHz": 146, "highest_NQR_line_MHz": 73.6}}}, "ground_state": {"method": "r²SCAN+rVV10", "program": "dft", "energy_above_hull_meV_per_atom": 61, "magnetic_order": "none"}, "notes_on_the_results": {"notes": ["By Löwdin's projections, Bi's p orbital along the axis of Vzz holds 0.65 electrons, and the two across it 0.66 each on average. These counts move charge from anions to cations, so they compare only between sites with like neighbours, and to about 0.03 electron. In our tests an imbalance of under 0.2 electron followed the gradient poorly.", "The remaining notes are on the crystal's structure and ground state.", "The crystal's relaxation moved far from the starting structure."]}, "run_times": {"this_property": ["r²SCAN+rVV10 single point with electric field gradients (10 atoms, 5×5×5 k-mesh, 800 eV cutoff): 2.4 min on 4 vCPUs (Intel Xeon).", "r²SCAN+rVV10 single point (10 atoms, 5×5×5 k-mesh): 40 s on 4 vCPUs (Intel Xeon).", "Together these used 12 vCPU-minutes."]}}